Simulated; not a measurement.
{"material": "amorphous SiO₂/largely crystalline HfO₂ with an oxide layer of Ag, at 10.9×10¹⁴ cations/cm²", "family": "thinner and thicker dipole layers between amorphous silica and largely crystalline hafnia", "design": {"dopant": "Ag", "codopant": null, "share": 50, "cations": 12}, "added_cations_1e14_per_cm2": {"Ag": 10.88}, "method": "Learned potentials made this structure. NEP89 quenched the two films, and PET-MAD relaxed them, and then, with every mass set to 25 u, melted the middle of the stack at 5000 K, held it at 3200 K for 4.5 ps, cooled it to 1400 K in 9 ps and then to 100 K, and relaxed it. r²SCAN at 500 eV (PAW, Γ point, dipole correction) then relaxed it for up to 12 steps, towards 0.12 eV/Å. Atoms tagged 0 stayed where the potentials put them, and those tagged 2 moved as one body. The undoped stacks' and crystalline oxides' values were calculated beforehand in the DFT code, with the same PAW files. A threshold shift is the vacuum step of a blank, which is the same stack with a layer of HfO₂, less this stack's. The blank's layer has as many cations as this one. What HSE06 adds to the blank is taken from a blank with eight. No cell was tested for whether bonds still join the silica to the hafnia.", "check_against_measurements": "At this dose the method failed its check. With La, Al and Y, mean shifts from the blank were 0.37 V off, where predicting no shift gives 0.29, though the three came out in the measured order. From the stack with no layer, which wasn't the check's zero, they were 0.20 V off. The measured values were interpolated or scaled from other doses, and the other elements and quantities are unchecked at this one. No measured shift was compared for Ag.", "limits": "There is no silicon channel, gate metal or fixed charge, and the layer was put at the interface by hand. The potentials have no explicit long-range electrostatics. PET-MAD's energies favour large dipoles more than r²SCAN's do, so it probably exaggerates differences between layers. The slab's free faces can set its gap. The melt's height is fixed by an assumed volume for each oxide, which the added thickness mostly repeats.", "note": "This is one small glass. Its step scatters from glass to glass by 0.6 to 1.2 V, depending on the layer, so only the mean of many is a prediction. A state's shares are as the DFT code divides it among the atoms, and another division would give other shares.", "zero_of_the_shifts": "The blank only adds HfO₂ to HfO₂, which should shift nothing, yet its vacuum step lies 0.41 ± 0.05 V from that of the stack with no layer, for an unknown cause. So the zero of these shifts is unsure by about that much, and those from the blank were mostly more negative than the measured ones.", "threshold_shift_of_all_cells_V": {"mean": -1.134, "standard_error": 0.082, "cells": 111, "mean_from_the_stack_with_no_layer": -0.73}, "r2SCAN": {"vacuum_step_hafnia_less_silica_eV": 0.292, "slab_gap_eV": 0.754, "highest_filled_state_shares": {"O": 0.71, "Si": 0.0, "Hf": 0.02, "Ag": 0.26}, "lowest_empty_state_shares": {"O": 0.36, "Si": 0.02, "Hf": 0.02, "Ag": 0.61}, "threshold_shift_V": -1.631, "largest_force_left_eV_per_angstrom": 0.245, "dopants": {"Ag": {"effective_coordination_number": 2.66, "oxygen_bond_angstrom": 2.273, "share_of_its_oxygens_on_Si": 0.52, "share_of_its_oxygens_on_Hf": 0.56}}, "Si_O_Si_bridges": 44, "oxygens_on_one_Si": 8, "O_O_bonds": 0}, "structure_from_the_learned_potentials": {"cell_angstrom": [10.5, 10.5, 29.0], "elements": "O O O O O O O O O O Si O O Si O Si O Si Si Si O O Si O Si Si O O O O O O O O O Si Si Si Si O O O O Si Si Si Si O O O O O O Si O Si Si Si O Si Si O O O Si O O O O O O O Hf O O Hf O O O Hf Hf O Hf O Hf Hf Hf Hf O Hf O O Hf O O O Hf Hf Hf O O O O O O O O O O O O Hf Hf O Hf Hf O O O Hf O O Hf O O O O O Hf O O O O O O Hf O O Hf O O O O Hf O Ag Ag Ag Ag O Ag Ag O O O Ag Ag O Ag Ag Ag Ag", "tags": "000000101001100110010111001110000001011111110011010100101011101010111111111211222211112211212122112222211112221211221211111121212122122122112222111111111111111111", "positions_angstrom": [[5.554, 1.892, 6.097], [6.562, 4.452, 5.588], [10.26, 9.547, 7.534], [0.335, 1.472, 8.653], [4.855, 10.169, 7.461], [3.696, 0.195, 5.12], [10.123, 4.483, 11.19], [0.95, 10.071, 5.207], [0.088, 9.198, 14.653], [6.982, 8.707, 7.562], [5.445, 3.518, 6.391], [2.252, 7.526, 14.689], [5.132, 1.584, 11.131], [2.313, 3.588, 6.024], [0.058, 5.784, 7.799], [3.455, 7.403, 9.454], [1.846, 5.441, 12.09], [0.138, 5.9, 6.185], [1.889, 1.726, 8.256], [3.995, 0.364, 14.455], [4.656, 7.613, 8.366], [2.132, 7.14, 8.565], [1.592, 8.914, 14.108], [6.358, 5.86, 9.835], [2.177, 0.62, 5.58], [10.296, 10.442, 8.862], [4.996, 10.131, 15.501], [1.58, 8.906, 12.431], [7.963, 3.82, 9.632], [8.821, 9.131, 5.503], [3.919, 3.954, 5.933], [5.776, 3.847, 7.981], [0.394, 7.495, 5.835], [2.238, 0.575, 7.189], [6.264, 9.827, 5.321], [5.918, 0.834, 12.375], [7.304, 8.705, 5.948], [3.553, 1.824, 10.849], [0.976, 6.112, 9.057], [10.124, 6.447, 13.087], [8.812, 10.201, 9.62], [7.854, 7.925, 10.863], [3.216, 8.728, 10.394], [2.714, 4.841, 10.837], [7.601, 5.665, 6.031], [6.919, 4.729, 8.785], [7.564, 9.512, 10.456], [7.185, 10.397, 11.79], [7.612, 5.646, 7.653], [3.716, 6.087, 10.421], [9.173, 5.46, 5.584], [8.532, 2.678, 12.018], [2.057, 3.175, 7.572], [10.387, 9.056, 5.991], [0.876, 9.851, 9.965], [5.102, 0.3, 5.977], [6.922, 6.558, 11.204], [5.566, 8.991, 8.327], [1.72, 4.751, 9.566], [2.048, 9.691, 11.078], [8.58, 3.996, 11.143], [7.103, 7.134, 5.494], [5.865, 7.032, 12.298], [1.957, 2.213, 5.158], [0.268, 5.872, 11.761], [1.336, 4.87, 5.674], [4.704, 10.456, 13.024], [7.78, 5.292, 11.836], [3.301, 3.402, 11.243], [0.284, 6.785, 10.38], [3.092, 1.668, 9.316], [6.088, 9.512, 9.749], [4.707, 9.95, 17.483], [3.079, 6.123, 18.514], [0.76, 2.89, 17.533], [1.349, 7.21, 22.347], [2.596, 0.674, 11.53], [6.262, 0.828, 17.87], [8.349, 5.845, 23.823], [10.099, 4.546, 23.452], [4.851, 1.961, 22.35], [4.851, 5.842, 23.819], [10.22, 2.758, 19.192], [7.973, 9.916, 19.93], [2.299, 2.64, 16.213], [3.06, 8.196, 19.496], [6.597, 9.794, 23.449], [6.602, 4.549, 23.45], [4.967, 6.204, 16.203], [6.754, 1.05, 19.758], [6.598, 8.322, 22.057], [3.159, 3.368, 19.245], [1.348, 1.96, 22.351], [1.319, 7.214, 20.19], [1.348, 8.65, 23.872], [8.347, 0.592, 23.827], [6.566, 5.493, 17.169], [10.285, 6.528, 19.072], [10.097, 9.796, 23.45], [3.1, 3.071, 22.066], [10.099, 3.072, 22.064], [8.346, 8.651, 23.869], [4.852, 3.402, 23.877], [4.275, 9.948, 19.473], [1.699, 9.858, 19.65], [8.465, 6.978, 20.222], [3.709, 1.891, 14.866], [4.846, 0.592, 23.822], [10.099, 8.321, 22.06], [3.099, 8.323, 22.06], [5.758, 4.81, 18.78], [8.348, 7.21, 22.345], [4.056, 5.015, 19.763], [3.263, 8.444, 17.469], [4.848, 7.21, 22.345], [3.1, 4.546, 23.452], [1.166, 1.852, 20.246], [1.35, 5.841, 23.82], [9.734, 8.573, 18.601], [7.721, 8.224, 18.927], [7.386, 4.053, 16.116], [4.957, 1.858, 20.276], [2.741, 6.537, 16.567], [0.789, 6.636, 17.245], [8.35, 3.403, 23.877], [0.794, 2.181, 14.998], [10.096, 5.793, 21.865], [4.62, 7.149, 20.261], [8.349, 1.959, 22.352], [6.163, 8.539, 17.695], [1.348, 3.399, 23.88], [3.092, 0.544, 21.866], [2.497, 4.619, 15.906], [3.099, 5.795, 21.866], [10.095, 0.543, 21.867], [3.087, 1.293, 19.558], [4.849, 8.65, 23.873], [6.596, 0.544, 21.866], [10.253, 10.141, 19.81], [8.351, 2.16, 20.158], [1.346, 0.591, 23.824], [6.601, 5.794, 21.862], [6.602, 3.072, 22.063], [3.098, 9.797, 23.45], [8.172, 6.665, 17.534], [9.604, 7.794, 16.124], [10.129, 2.569, 13.373], [5.821, 6.663, 14.363], [7.311, 3.945, 13.891], [6.522, 1.728, 13.559], [0.601, 5.309, 14.764], [3.652, 7.22, 12.838], [9.822, 0.86, 18.371], [3.213, 1.123, 17.543], [2.549, 10.131, 14.527], [6.761, 1.754, 15.912], [9.458, 3.276, 16.057], [9.827, 4.653, 19.106], [8.667, 8.134, 13.537], [10.015, 0.298, 16.233], [7.251, 9.242, 15.707], [8.472, 0.435, 13.918]]}, "structure_after_r2SCAN": {"cell_angstrom": [10.5, 10.5, 29.0], "elements": "O O O O O O O O O O Si O O Si O Si O Si Si Si O O Si O Si Si O O O O O O O O O Si Si Si Si O O O O Si Si Si Si O O O O O O Si O Si Si Si O Si Si O O O Si O O O O O O O Hf O O Hf O O O Hf Hf O Hf O Hf Hf Hf Hf O Hf O O Hf O O O Hf Hf Hf O O O O O O O O O O O O Hf Hf O Hf Hf O O O Hf O O Hf O O O O O Hf O O O O O O Hf O O Hf O O O O Hf O Ag Ag Ag Ag O Ag Ag O O O Ag Ag O Ag Ag Ag Ag", "tags": "000000101001100110010111001110000001011111110011010100101011101010111111111211222211112211212122112222211112221211221211111121212122122122112222111111111111111111", "positions_angstrom": [[5.554, 1.892, 6.097], [6.562, 4.452, 5.588], [10.26, 9.547, 7.534], [0.335, 1.472, 8.653], [4.855, 10.169, 7.461], [3.696, 0.195, 5.12], [10.136, 4.334, 11.238], [0.95, 10.071, 5.207], [-0.093, 9.193, 14.555], [6.982, 8.707, 7.562], [5.445, 3.518, 6.391], [2.094, 7.55, 14.604], [5.184, 1.54, 11.217], [2.313, 3.588, 6.024], [0.058, 5.784, 7.799], [3.447, 7.403, 9.451], [1.887, 5.337, 12.073], [0.138, 5.9, 6.185], [1.889, 1.726, 8.256], [3.892, 0.296, 14.442], [4.656, 7.613, 8.366], [2.116, 7.132, 8.58], [1.434, 8.931, 14.042], [6.296, 5.848, 9.795], [2.177, 0.62, 5.58], [10.296, 10.442, 8.862], [4.84, 9.898, 15.426], [1.469, 8.925, 12.369], [7.94, 3.835, 9.682], [8.821, 9.131, 5.503], [3.919, 3.954, 5.933], [5.776, 3.847, 7.981], [0.394, 7.495, 5.835], [2.238, 0.575, 7.189], [6.264, 9.827, 5.321], [5.945, 0.686, 12.425], [7.304, 8.705, 5.948], [3.613, 1.792, 10.842], [0.982, 6.072, 9.064], [10.232, 6.347, 13.111], [8.801, 10.264, 9.587], [7.856, 7.934, 10.64], [3.208, 8.725, 10.395], [2.761, 4.801, 10.804], [7.601, 5.665, 6.031], [6.919, 4.729, 8.785], [7.562, 9.525, 10.382], [7.202, 10.293, 11.777], [7.612, 5.646, 7.653], [3.715, 6.095, 10.418], [9.173, 5.46, 5.584], [8.267, 2.876, 12.229], [2.057, 3.175, 7.572], [10.387, 9.056, 5.991], [0.874, 9.839, 9.937], [5.102, 0.3, 5.977], [6.925, 6.629, 11.074], [5.566, 8.991, 8.327], [1.751, 4.716, 9.544], [2.032, 9.698, 11.056], [8.535, 4.062, 11.203], [7.103, 7.134, 5.494], [5.881, 7.124, 12.181], [1.957, 2.213, 5.158], [0.304, 5.733, 11.77], [1.336, 4.87, 5.674], [4.648, 10.396, 13.018], [7.894, 5.491, 11.729], [3.409, 3.386, 11.195], [0.266, 6.666, 10.403], [3.118, 1.656, 9.305], [6.065, 9.576, 9.724], [4.579, 9.818, 17.416], [2.816, 6.077, 18.43], [0.524, 2.966, 17.353], [1.246, 7.27, 22.164], [2.612, 0.665, 11.502], [6.331, 0.51, 17.743], [8.246, 5.904, 23.639], [9.997, 4.605, 23.268], [4.749, 2.021, 22.167], [4.749, 5.901, 23.636], [10.096, 2.812, 19.137], [7.955, 9.982, 19.887], [2.325, 2.647, 16.295], [2.94, 8.157, 19.434], [6.495, 9.854, 23.266], [6.499, 4.608, 23.266], [4.705, 6.316, 15.973], [6.673, 1.061, 19.634], [6.495, 8.381, 21.874], [3.055, 3.289, 18.688], [1.246, 2.019, 22.168], [1.139, 7.316, 20.025], [1.245, 8.71, 23.689], [8.244, 0.652, 23.643], [6.31, 5.94, 17.104], [10.138, 6.574, 18.875], [9.994, 9.855, 23.267], [2.997, 3.13, 21.882], [9.997, 3.131, 21.88], [8.243, 8.71, 23.686], [4.75, 3.461, 23.693], [4.259, 9.898, 19.401], [1.677, 9.938, 19.536], [8.325, 7.066, 19.99], [3.78, 1.827, 14.913], [4.743, 0.652, 23.638], [9.997, 8.381, 21.876], [2.996, 8.382, 21.876], [5.549, 4.94, 18.558], [8.246, 7.269, 22.161], [3.863, 4.92, 19.551], [3.146, 8.388, 17.407], [4.746, 7.269, 22.162], [2.998, 4.605, 23.269], [1.156, 1.979, 20.08], [1.247, 5.9, 23.637], [9.682, 8.671, 18.424], [7.674, 8.39, 18.764], [7.193, 4.573, 15.98], [4.864, 1.93, 20.06], [2.562, 6.538, 16.448], [0.604, 6.679, 17.038], [8.247, 3.462, 23.693], [1.01, 2.138, 14.887], [9.994, 5.852, 21.681], [4.493, 7.1, 20.08], [8.247, 2.018, 22.168], [6.023, 8.179, 17.6], [1.246, 3.459, 23.696], [2.989, 0.603, 21.682], [2.484, 4.592, 15.887], [2.996, 5.854, 21.682], [9.992, 0.603, 21.683], [3.015, 1.234, 19.431], [4.746, 8.709, 23.69], [6.494, 0.603, 21.682], [10.218, 10.125, 19.712], [8.199, 2.256, 19.972], [1.243, 0.65, 23.641], [6.498, 5.853, 21.679], [6.499, 3.132, 21.879], [2.995, 9.856, 23.267], [8.251, 6.838, 17.351], [9.436, 7.891, 15.965], [9.945, 2.516, 13.594], [5.632, 6.515, 14.153], [7.417, 3.712, 14.106], [6.718, 1.343, 13.676], [0.55, 4.973, 14.702], [3.524, 7.308, 12.757], [9.767, 0.91, 18.346], [3.182, 0.922, 17.435], [2.398, 10.157, 14.439], [6.844, 1.333, 15.814], [9.167, 3.795, 16.443], [9.66, 4.699, 18.899], [8.295, 7.321, 13.57], [10.062, 0.846, 16.146], [6.86, 8.828, 15.385], [8.625, -0.083, 13.87]]}, "run_times": ["melt and quench of 2 cells with the learned potential PET-MAD, 64 runs (162 atoms): 2,714 to 6,648 s each on 4 vCPUs (AMD EPYC, Intel Xeon).", "r²SCAN relaxation, 126 runs (162 atoms): 126 to 1,139 s each on 16 vCPUs (AMD EPYC, Intel Xeon).", "HSE06 single point, 3 runs (162 atoms): 479 to 527 s each on 16 vCPUs (AMD EPYC)."]}